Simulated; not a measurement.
{"formula": "BiTiRuO6", "space_group": "P312", "property": "magnetocrystalline anisotropy and orbital moments", "method": {"name": "r²SCAN with spin–orbit coupling, in the projected form, by second variation", "program": "dft", "known_error": "On insulators with first-row d³ or high-spin d⁵ ions in our tests, it missed the measured anisotropy by up to 0.35 meV per magnetic atom. On eight of those in the DFT code, second variation missed by up to 0.13 meV, which was half of that crystal's measured value, and gave the wrong sign for one with a tiny anisotropy. r²SCAN has no unique form for spins that can tilt. On 60 random magnets with small cells, in the DFT code but with older PAW data and coarser k-meshes, the spin–orbit part in its multicollinear form, which we trust less, differed from the projected form's by a median of 21%, and had the other sign for 6. In the projected form, second variation came within 10% of self-consistent runs for 56 of the 58 of those that had both."}, "notes": ["These values belong to the calculated collinear order, which may well not be the real one, and another order would have others.", "With so heavy an element, second variation can be a third off a self-consistent result.", "With 4d and 5d ions we have set three insulators against measurements, whose sizes are uncertain by a factor of two or three. For SrRu₂O₆ and NaOsO₃ r²SCAN gave the measured easy axis, but a smaller size, by up to about five times, or fifteen with canting left out. For (NH₄)₂ReF₆, with rubidium standing in for its ammonium, it gave about twice the size that a powder's susceptibility suggests, and the other sign.", "The anisotropy is for 0 K, and includes the dipolar energy. We haven't tested the orbital moments against measurements.", "The remaining notes are on the crystal's structure and ground state.", "With spin–orbit coupling a gap in r²SCAN is usually too narrow, so it needn't be nearer the real one than the gap without.", "The magnetic orders were compared without spin–orbit coupling, which is strong on Ru, and can change which is lowest.", "r²SCAN can choose the wrong magnetic order, or give one to a crystal that really has none."], "caution": "The crystal's structure or ground state is in some doubt; see the notes after the results.", "structure": {"cell": {"a": 5.147, "c": 4.957}, "sites": [["Bi", "1a", 0, 0, 0], ["Ti", "1d", "1/3", "2/3", 0.5], ["Ru", "1f", "2/3", "1/3", 0.5], ["O", "6l", 0.3692, 0.0012, 0.2837]], "relaxed_in": "r²SCAN", "starting_structure": "a calculated one, made by putting other elements into a structure from the Materials Project or the Crystallography Open Database and relaxing it with the learned potential PET-OMat"}, "values": {"anisotropy_constant_MJ_per_m3": 0.19, "anisotropy_energy_meV_per_magnetic_atom": 0.14, "easy_axis": "[0.36 0 1]", "hard_axis": "[120]", "direction_is_clear_of_the_known_error": false, "orbital_moments_μB": {"spins along [0.36 0 1]": {"Ru": -0.019, "O": 0.004}, "spins along [1 0 −0.39]": {"Ru": -0.016, "O": 0.003}}}, "ground_state": {"method": "r²SCAN", "program": "dft", "energy_above_hull_meV_per_atom": 0, "magnetic_order": "antiferromagnetic"}, "notes_on_the_results": {"notes": ["In the calculated order, spins are opposed in all of the Ru–Ru pairs at 4.96 Å and in 2/3 at 5.15 Å. The real crystal's pattern can be another.", "Spin–orbit coupling is added to the collinear state by second variation. In r²SCAN the spin moments within atomic spheres are Ru ±1.54, O ±0.11 μB. Without spin–orbit coupling, and on a rough k-mesh, the gap is about 0.9 eV.", "The easiest direction comes out as [0.36 0 1]. Spins along [1 0 −0.39] cost 0.137 meV per magnetic atom more, and along [120], the hardest, 0.178. The barrier between the first two is K = 0.193 MJ/m³, to within about 0.010 from the k-points and their smearing. In our tests on insulators semilocal functionals have missed by as much as this K, so which direction is easiest is in some doubt. The order has less symmetry than the crystal, and this is for the domain whose spins are reversed by the shortest step along [110] and kept by that along a.", "In meV per magnetic atom, the energy along [1 0 −0.39] less that along [0.36 0 1] is made of +0.145 from spin–orbit coupling in second variation and −0.008 from the dipolar fields between the atoms (without a sample's shape). Half the change in each element's spin–orbit energy is Bi −0.077, Ti +0.014, Ru +0.155, O +0.032. That splits what two elements cause together equally between them, and would add up to the first part if second order were exact.", "Orbital moments are means over a site's atoms, projected on orthogonalised (Löwdin) atomic orbitals, in second variation, and positive where parallel to the atom's spin.", "The dipolar part is summed over the spin density of the run without spin–orbit coupling. It leaves out each atom's field on itself, taking an atom to be all the points that lie nearest to it. With touching spheres as the atoms, it would be −0.007 meV per magnetic atom, in place of −0.008.", "In its projected form, r²SCAN sees the spin density only along the direction that is being tested, so a tilt of the spins away from that direction has no exchange field.", "The finest k-mesh has 600 points, with a smearing of 0.05 eV. The directions are compared by their free energies at that smearing. The PAW data and the cutoff, of 594 eV, are the defaults of the DFT code.", "The remaining notes are on the crystal's structure and ground state.", "Without a U, the gap in r²SCAN of a compound with moments on an open d shell can be several times too narrow."]}, "run_times": {"this_property": ["r²SCAN single point (18 atoms, 75 k-points, spin-polarised): 57 s on 4 vCPUs (Intel Xeon).", "NumPy and SciPy, dipolar sum over the spin density: 16 s on 4 vCPUs (Intel Xeon).", "r²SCAN single point with force-theorem magnetic anisotropy, continued from the converged state (18 atoms, 75 k-points, 600-point k-mesh for the non-self-consistent bands, spin-polarised): 16 min on 4 vCPUs (Intel Xeon).", "Together these used 70 vCPU-minutes."]}}